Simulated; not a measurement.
{"formula": "KLuO2", "space_group": "R-3m", "property": "lattice thermal conductivity", "of": {"temperature_K": 300}, "method": {"name": "the phonons' Boltzmann equation with three-phonon, four-phonon and isotope scattering, and wave-like tunnelling between branches, on forces from r²SCAN", "program": "The DFT code, phono3py 4.13 and FourPhonon 1.3, with our own scripts for the force constants", "known_error": "In our test of r²SCAN near 300 K on 44 crystals that are bonded in three dimensions, it lay typically 13% above single crystals' measured values and 50% above polycrystals', and one in ten was off by a factor of 2."}, "notes": ["The conductivity is a mean over directions, for the perfect lattice as it is at 0 K, whether or not that survives to this temperature.", "The force constants were fitted to the forces in 108 randomly displaced supercells, with Born charges found by perturbation theory with r²SCAN.", "The strongest bonds set the cubic forces' share, which says little of a loosely held atom.", "The carriers' medians are weighted by the heat that each mode carries, and that of the free path needn't be the product of the other two. These medians follow whichever modes still carry the heat, so more scattering can raise them.", "The carriers' speed along a direction is only its part that way, and the figures that name no direction are of the mean.", "Branches are counted from the lowest at each wavevector.", "The phonons' mesh has 3,969 wavevectors, and a listed mode's share of the heat is that of all its equivalent wavevectors together. The modes nearest Γ also stand for the longer waves that the mesh misses, so their shares, and those of the lowest frequencies, depend on the mesh.", "Tunnelling between branches is in the conductivity, and is left out of the shares of the heat and of the medians.", "The grains' walls are taken to scatter every phonon. The values by axis within one grain include tunnelling.", "The crystal is taken as perfectly ordered, and any mixing of its elements on one kind of site, as in a solid solution, would usually lower the conductivity, and greatly if their masses differ widely.", "Wavevectors q are in the reciprocal axes of the conventional cell.", "The remaining notes are on the crystal's structure and ground state.", "The gap in r²SCAN is typically 20 to 30% too narrow, by our tests."], "structure": {"cell": {"a": 3.371, "c": 18.539}, "sites": [["K", "3a", 0, 0, 0], ["Lu", "3b", 0, 0, 0.5], ["O", "6c", 0, 0, 0.2281]], "relaxed_in": "r²SCAN", "starting_structure": "a calculated one from the Materials Project"}, "values": {"conductivity_W_per_m_K": 10, "conductivity_by_axis_W_per_m_K": {"a": 13, "b": 13, "c": 4.2}, "isotopically_pure_conductivity_W_per_m_K": 10, "conductivity_in_100_nm_grains_W_per_m_K": 7.0, "conductivity_by_axis_within_one_100_nm_grain_W_per_m_K": {"a": 9.2, "b": 9.2, "c": 2.7}, "frequency_below_which_heat_is_carried_in_100_nm_grains_cm-1": {"50%": 107, "90%": 172}, "percent_of_heat_by_the_lowest_three_branches_in_100_nm_grains": 64, "lattice_thermal_diffusivity_mm2_per_s": 4.3, "isochoric_heat_capacity_MJ_per_m3_K": 2.34, "heat_carriers": {"median_free_path_nm": 35, "median_speed_km_per_s": 2.9, "median_lifetime_ps": 10, "percent_of_heat_capacity_that_carries_half_the_heat": 2.3}, "heat_carriers_along_the_best_direction": {"median_speed_km_per_s": 2.3, "median_lifetime_ps": 9.6, "percent_of_heat_capacity_that_carries_half_the_heat": 1.5}, "heat_carriers_along_the_worst_direction": {"median_speed_km_per_s": 2.2, "median_lifetime_ps": 15, "percent_of_heat_capacity_that_carries_half_the_heat": 0.41}, "frequency_below_which_heat_is_carried_cm-1": {"50%": 90, "90%": 157}, "percent_of_heat_by_frequency_cm-1": {"0 to 50": 24, "50 to 100": 31, "100 to 150": 33, "150 to 200": 7, "200 to 250": 0, "250 to 300": 1, "over 300": 4}, "percent_of_heat_by_branch": {"1": 14, "2": 28, "3": 28, "4": 18, "5": 5, "6": 1, "7 to 12": 5}, "modes_that_carry_the_most_heat": [{"branch": 3, "at": "q = (1/21, 0, 0)", "equivalent_wavevectors": 6, "frequency_cm-1": 31, "speed_km_per_s": 5.7, "lifetime_ps": 96, "percent_of_heat": 5.5}, {"branch": 2, "at": "q = (1/21, 0, 0)", "equivalent_wavevectors": 6, "frequency_cm-1": 19, "speed_km_per_s": 3.4, "lifetime_ps": 110, "percent_of_heat": 2.4}, {"branch": 2, "at": "q = (1/21, 0, 1/3)", "equivalent_wavevectors": 6, "frequency_cm-1": 27, "speed_km_per_s": 3.2, "lifetime_ps": 74, "percent_of_heat": 1.3}, {"branch": 1, "at": "q = (1/21, 0, 1/3)", "equivalent_wavevectors": 6, "frequency_cm-1": 23, "speed_km_per_s": 2.9, "lifetime_ps": 85, "percent_of_heat": 1.3}, {"branch": 2, "at": "q = (0, 1/21, 1/3)", "equivalent_wavevectors": 6, "frequency_cm-1": 27, "speed_km_per_s": 3.2, "lifetime_ps": 69, "percent_of_heat": 1.2}, {"branch": 3, "at": "q = (0, 1/21, 1/3)", "equivalent_wavevectors": 6, "frequency_cm-1": 38, "speed_km_per_s": 4.6, "lifetime_ps": 32, "percent_of_heat": 1.2}, {"branch": 3, "at": "q = (1/21, 1/21, 0)", "equivalent_wavevectors": 6, "frequency_cm-1": 53, "speed_km_per_s": 5.5, "lifetime_ps": 27, "percent_of_heat": 1.2}, {"branch": 3, "at": "q = (1/21, 1/21, 1/3)", "equivalent_wavevectors": 12, "frequency_cm-1": 57, "speed_km_per_s": 5.1, "lifetime_ps": 16, "percent_of_heat": 1.1}], "heat_capacity_weighted_anharmonic_linewidth_percent_of_frequency": 1.9, "cubic_forces_at_classical_thermal_displacements_percent_of_harmonic": 18, "four_phonon_percent_of_heat_carrying_phonons_scattering": 8, "tunnelling_percent_of_conductivity": 1}, "ground_state": {"method": "r²SCAN", "program": "dft", "energy_above_hull_meV_per_atom": 0, "magnetic_order": "none"}, "notes_on_the_results": {"notes": ["The conductivity would be 11% higher without four-phonon scattering, and 4% lower in the relaxation-time approximation.", "Our own correction for the longest sound waves, which phono3py's mesh samples poorly, gives 7% of the conductivity.", "By the fitted force constants, the lowest optical mode at Γ is 104 cm⁻¹, moving the atoms mostly perpendicular to c, with 82% of its kinetic energy on K and 18% on Lu; and the lowest mode of the waves that double the cell, at q = (0, 0, 3/2), is 45 cm⁻¹, moving the atoms mostly perpendicular to c, with 89% of its kinetic energy on Lu and 11% on O. A mode can be low because its atoms are heavy, so these shares needn't show which atom is held most loosely.", "A separate calculation of its harmonic spectrum, by frozen waves, found no imaginary mode at its own wavevectors."]}, "run_times": {"this_property": ["Drawing of randomly displaced supercells: 1 s on 4 vCPUs (AMD EPYC).", "r²SCAN single point, 112 runs: from 7 s (16 atoms, 2×2×2 k-mesh) to 50 s (32 atoms, 18 k-points) on 4 vCPUs (Intel Xeon), summing to 31 min.", "r²SCAN DFPT permittivity and Born charges with their ground state (4 atoms, 196 k-points, further k-points of its own for the field's response): 18 s on 4 vCPUs (Intel Xeon).", "phono3py and FourPhonon, phonon Boltzmann transport with three-phonon scattering and randomly sampled four-phonon processes, after a fit of force constants to given forces (4 atoms, 3,969 three-phonon q-points): 3.4 min on 16 vCPUs (AMD EPYC).", "Together these used 3.0 vCPU-hours."]}}